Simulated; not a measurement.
{"formula": "Ni3Cr2Ti(PO4)6", "space_group": "R3", "property": "electric field gradients and quadrupole couplings", "method": {"name": "r²SCAN+U (U = 2.4 eV on Ni, 1 eV on Cr and 1.4 eV on Ti)", "program": "our DFT code", "known_error": "In our tests on 74 crystals, none a known magnet or with a U, 83 quadrupole couplings lay typically 10% from the measured ones, but small ones can be far off, and in four salts with nearly degenerate d orbitals Fe's Mössbauer splittings were mostly 1.6 to 3 times too large."}, "notes": ["The gradients are for atoms at rest. Vzz is the tensor's principal value of largest size. A coupling is the size of eQVzz/h, for the isotope's tabulated quadrupole moment Q (Stone, IAEA, INDC(NDS)-0833, 2021). A site's number counts its element's sites in the structure's order.", "The gradients are those of the magnetic state, whose order, uneven filling of the orbitals or slight distortion can give a site a gradient or an asymmetry that the structure's symmetry forbids. Where it makes a site's atoms differ, the largest is given. An NQR line leaves out the hyperfine field of that order, which would split it.", "The remaining notes are on the crystal's structure and ground state.", "r²SCAN+U can choose the wrong magnetic order, or give one to a crystal that really has none."], "caution": "Some of these results are doubtful; see the notes after them.", "structure": {"cell": {"a": 8.531, "c": 19.931}, "sites": [["Ni", "3a", 0, 0, 0], ["Ni", "3a", 0, 0, 0.2168], ["Ni", "3a", 0, 0, 0.501], ["Cr", "3a", 0, 0, 0.36], ["Cr", "3a", 0, 0, 0.8578], ["Ti", "3a", 0, 0, 0.7112], ["P", "9b", 0.0006, 0.7019, 0.1078], ["P", "9b", 0.0345, 0.3652, 0.2728], ["O", "9b", 0.0094, 0.8365, 0.7852], ["O", "9b", 0.0023, 0.1753, 0.2909], ["O", "9b", 0.0073, 0.8008, 0.1715], ["O", "9b", 0.0176, 0.1991, 0.6673], ["O", "9b", 0.1516, 0.4467, 0.2117], ["O", "9b", 0.1401, 0.6807, 0.7127], ["O", "9b", 0.1608, 0.6668, 0.0959], ["O", "9b", 0.1686, 0.4838, 0.5929]], "relaxed_in": "r²SCAN+U (U = 2.4 eV on Ni, 1 eV on Cr and 1.4 eV on Ti)", "starting_structure": "a calculated one from the Materials Project"}, "values": {"sites": {"Ni1": {"Vzz_1e21_V_per_m2": -0.69, "asymmetry": 0.0, "isotope": "61Ni", "quadrupole_coupling_size_MHz": 2.72, "highest_NQR_line_MHz": 1.36}, "Ni2": {"Vzz_1e21_V_per_m2": -1.04, "asymmetry": 0.0, "isotope": "61Ni", "quadrupole_coupling_size_MHz": 4.08, "highest_NQR_line_MHz": 2.04}, "Ni3": {"Vzz_1e21_V_per_m2": 0.21, "asymmetry": 0.0, "isotope": "61Ni", "quadrupole_coupling_size_MHz": 0.832, "highest_NQR_line_MHz": 0.416}, "Cr1": {"Vzz_1e21_V_per_m2": -1.02, "asymmetry": 0.0, "isotope": "53Cr", "quadrupole_coupling_size_MHz": 3.69, "highest_NQR_line_MHz": 1.85}, "Cr2": {"Vzz_1e21_V_per_m2": -1.16, "asymmetry": 0.0, "isotope": "53Cr", "quadrupole_coupling_size_MHz": 4.22, "highest_NQR_line_MHz": 2.11}, "Ti": {"Vzz_1e21_V_per_m2": 0.84, "asymmetry": 0.0, "Vzz_axis": "along c", "isotope": "49Ti", "quadrupole_coupling_size_MHz": 5.01, "highest_NQR_line_MHz": 1.07}, "P1": {"Vzz_1e21_V_per_m2": 3.27, "asymmetry": 0.59}, "P2": {"Vzz_1e21_V_per_m2": 2.38, "asymmetry": 0.99}, "O1": {"Vzz_1e21_V_per_m2": 10.1, "asymmetry": 0.81, "isotope": "17O", "quadrupole_coupling_size_MHz": 6.24, "highest_NQR_line_MHz": 1.7}, "O2": {"Vzz_1e21_V_per_m2": 10.5, "asymmetry": 0.62, "isotope": "17O", "quadrupole_coupling_size_MHz": 6.51, "highest_NQR_line_MHz": 1.84}, "O3": {"Vzz_1e21_V_per_m2": 8.62, "asymmetry": 0.98, "isotope": "17O", "quadrupole_coupling_size_MHz": 5.33, "highest_NQR_line_MHz": 1.41}, "O4": {"Vzz_1e21_V_per_m2": 9.67, "asymmetry": 0.09, "isotope": "17O", "quadrupole_coupling_size_MHz": 5.99, "highest_NQR_line_MHz": 1.79}, "O5": {"Vzz_1e21_V_per_m2": 9.36, "asymmetry": 0.8, "isotope": "17O", "quadrupole_coupling_size_MHz": 5.79, "highest_NQR_line_MHz": 1.58}, "O6": {"Vzz_1e21_V_per_m2": 8.94, "asymmetry": 0.45, "isotope": "17O", "quadrupole_coupling_size_MHz": 5.53, "highest_NQR_line_MHz": 1.6}, "O7": {"Vzz_1e21_V_per_m2": 10.0, "asymmetry": 0.95, "isotope": "17O", "quadrupole_coupling_size_MHz": 6.21, "highest_NQR_line_MHz": 1.66}, "O8": {"Vzz_1e21_V_per_m2": 10.6, "asymmetry": 0.54, "isotope": "17O", "quadrupole_coupling_size_MHz": 6.54, "highest_NQR_line_MHz": 1.87}}}, "ground_state": {"method": "r²SCAN+U", "program": "our DFT code", "energy_above_hull_meV_per_atom": 120, "magnetic_order": "ferrimagnetic", "kind_of_order_is_decided_in_this_method": false}, "notes_on_the_results": {"notes": ["The gradient at Ni1, Ni2 and Ni3 is less sure than the known error says. In our repeats of gradients over 0.3 × 10²¹ V/m² that passed our other checks, our DFT code's and VASP's sizes differed by over a quarter at 17 of 48 sites of Ni and 12 of 44 of Ir, against 4% of all others.", "At Ni1, Ni2, Ni3, Cr1, Cr2, P1, P2, O1, O2, O3, O4, O5, O6, O7 and O8, a coarser mesh of k-points may change the gradient by up to a quarter, or by 0.04 × 10²¹ V/m² where it is small.", "Where the asymmetry is near 1, Vzz's sign and axis say little.", "The remaining notes are on the crystal's structure and ground state.", "The magnetic order is undecided, since the lowest states are too close to rank with confidence.", "The electrons with a U may settle in several states, and this is the lowest that a search found in this cell.", "The ground state's Fermi level lies about 0.2 eV below a gap of about 2.2 eV, with 2 holes between them for every 36 atoms.", "The crystal comes out as a metal with its U, which suits insulators: a U favours moments, and an order of charges or orbitals that would open a gap can be missed."]}, "run_times": {"this_property": ["Our DFT code, r²SCAN+U single point with electric field gradients, 2 runs (36 atoms, spin-polarised): 2.0 min (5×5×5 k-mesh) and 4.3 min (324 k-points) on 16 vCPUs (Intel Xeon)."]}}